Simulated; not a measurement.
{"material": "amorphous Sb₃₇Ge₂₇Te₃₆", "nominal_atomic_percent": {"Ge": 27.0, "Sb": 37.0, "Te": 36.0}, "how_its_cells_were_made": "A learned potential (a NEP) cooled 6 melts of about 100 atoms (starting temperature 1200 K) at 0.7 K/ps, under 0.3 GPa, and another, PET-MAD, annealed them. VASP, in r²SCAN+rVV10 without spin, then relaxed each glass's atoms and volume at 0 K. The melts were cooled under a load, which was chosen to bring six trial glasses near their measured densities. So fast a quench leaves more disorder than a real glass has, and the composition may really crystallise or unmix.", "cell": "Number 4 of 6. One cell's values scatter about the glass's.", "atoms_in_the_cell": {"Ge": 28, "Sb": 38, "Te": 37}, "structure": {"method": "A learned potential's quench, last relaxed in r²SCAN+rVV10 by our DFT code.", "cubic_cell_side_angstrom": 14.942, "positions_angstrom": {"Ge": [[2.76, 12.59, 12.79], [14.84, 14.52, 11.0], [0.65, 12.02, 6.58], [1.88, 13.18, 10.54], [6.5, 3.9, 11.65], [7.58, 6.09, 11.92], [4.53, 9.05, 10.36], [11.9, 14.65, 13.81], [8.54, 0.07, 4.87], [12.51, 0.25, 4.51], [9.96, 2.39, 11.73], [13.71, 10.43, 6.13], [4.48, 7.68, 8.14], [6.42, 3.05, 13.92], [3.41, 1.74, 11.73], [12.57, 11.19, 0.38], [9.84, 6.01, 12.87], [8.0, 6.69, 9.54], [11.07, 0.18, 11.5], [14.16, 13.82, 13.25], [6.31, 5.15, 0.32], [10.67, 12.57, 14.53], [10.58, 8.4, 13.12], [9.79, 4.46, 14.76], [5.42, 2.66, 4.69], [13.7, 5.08, 12.55], [0.41, 3.12, 9.59], [0.96, 1.71, 11.5]], "Sb": [[2.82, 0.14, 7.01], [2.5, 0.11, 4.07], [8.85, 2.03, 14.18], [12.74, 14.58, 9.34], [1.16, 9.89, 0.39], [14.7, 7.41, 14.28], [13.91, 8.46, 7.92], [11.51, 1.4, 0.99], [4.0, 4.21, 10.83], [9.84, 11.35, 12.29], [0.02, 3.08, 5.83], [6.04, 7.37, 13.73], [4.18, 14.61, 10.13], [6.33, 13.59, 5.51], [10.35, 5.9, 8.51], [11.89, 7.9, 3.26], [0.8, 5.89, 5.25], [1.62, 12.44, 1.74], [1.4, 11.02, 9.07], [10.86, 10.64, 3.23], [11.3, 8.7, 9.05], [6.71, 8.94, 2.54], [12.2, 8.47, 0.37], [2.68, 8.69, 4.64], [3.23, 10.03, 13.38], [1.51, 14.29, 14.5], [10.04, 3.16, 6.18], [13.8, 12.37, 2.54], [8.34, 8.5, 0.2], [4.31, 1.44, 14.26], [8.17, 10.12, 6.75], [8.31, 12.95, 0.85], [8.08, 11.31, 3.31], [11.33, 4.65, 11.18], [5.39, 8.9, 5.89], [6.72, 6.31, 5.37], [2.6, 3.62, 0.25], [3.09, 8.26, 1.78]], "Te": [[13.16, 11.54, 9.14], [2.7, 11.49, 4.87], [6.15, 5.4, 8.03], [14.6, 2.72, 13.47], [2.4, 2.89, 7.67], [1.76, 8.91, 11.25], [7.41, 10.89, 13.77], [3.13, 5.53, 13.16], [9.36, 7.09, 5.82], [12.65, 8.07, 11.41], [8.81, 13.82, 11.25], [5.75, 1.05, 6.94], [9.98, 0.45, 7.03], [10.2, 14.09, 3.06], [4.79, 10.7, 1.56], [0.19, 5.58, 10.33], [5.25, 13.3, 12.37], [8.16, 2.54, 3.99], [14.3, 9.4, 3.64], [8.48, 5.55, 1.8], [7.93, 2.43, 10.05], [12.25, 4.21, 0.58], [4.27, 11.04, 8.62], [7.71, 12.69, 7.84], [0.64, 6.16, 1.63], [5.12, 0.54, 2.99], [11.28, 11.37, 5.93], [1.85, 2.81, 3.67], [7.45, 9.26, 9.39], [14.81, 14.57, 6.4], [2.15, 6.41, 7.74], [13.96, 0.49, 2.17], [13.85, 11.24, 13.02], [4.53, 4.7, 2.14], [12.2, 2.99, 4.31], [13.1, 6.43, 6.12], [13.01, 2.58, 8.64]]}}, "density": {"method": "The volume that VASP's r²SCAN+rVV10 gave after the learned potential's quench.", "known_error": "It was about 4% under the measured density in 32 chalcogenide glasses and films.", "g_per_cm3": 5.67}, "thermal_conductivity": {"method": "Calculated by the harmonic theory of Allen and Feldman, in r²SCAN+rVV10 without spin, by our plane-wave PAW DFT code. That relaxed the cell's atoms again at its volume, to 0.003 eV/Å, and found its force constants by perturbation theory, at 300 eV and Γ. They were interpolated to 4×4×4 wavevectors. The long-ranged forces of the Born charges are left out in this cell, where the filled and empty levels at that k-point, which may be a defect's, lie within 0.5 eV, and the levels there are smeared by 0.05 eV. A mode's diffusivity sums its couplings to the others by the heat flux, and we gave that sum's delta function a Gaussian's standard deviation of 0.3 meV, which is four spacings of the lower half of the modes. The modes have Bose–Einstein statistics, and the structure is frozen at every temperature. Anharmonicity, the long free paths of sound waves, any electrons' heat and a film's interfaces are left out.", "known_error": "It usually reads low, and it failed its check on changes. For about 35 chalcogenide glasses and films at room temperature, it gave a median of about 0.75 of the measured value, and 0.6 to 1.15 for eight in ten. Most bulk selenides read about 0.7, as did Ge₂Sb₂Te₅, the best-measured film, while one laboratory's films and two Te-rich glasses mostly read high. It followed the changes among bulk Ge–Ga–Se glasses, but among like tellurides it did worse than assuming none. Other temperatures are unchecked, and many such glasses soften or crystallise below 600 K.", "at_300_k_w_per_m_k": 0.141, "along_x_y_and_z_at_300_k_w_per_m_k": [0.155, 0.144, 0.124], "by_temperature_w_per_m_k": {"100 K": 0.132, "150 K": 0.137, "200 K": 0.139, "250 K": 0.14, "300 K": 0.141, "400 K": 0.141, "500 K": 0.142, "600 K": 0.142}}, "run_times": ["r²SCAN+rVV10 relaxation, perturbation theory and Allen–Feldman sums in our DFT code (103 atoms): 3,482 s on 16 vCPUs (AMD EPYC)."]}